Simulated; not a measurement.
{"formula": "Cs3LaTb2Te6", "space_group": "C2/m", "property": "relaxed structure and formation energy", "method": {"name": "r²SCAN+rVV10", "program": "our DFT code"}, "notes": ["A learned potential took the relaxation's first steps, and DFT finished it. No distortion of lower symmetry was looked for, except any that an order of spins or orbitals brings, so the crystal may be unstable against one.", "The values with spin–orbit coupling rest on a further run, with no atom moved. All the others leave it out. In our tests on six compounds, our DFT code and VASP differed by 0.01 eV per atom on average in the coupling's effect on the formation energy.", "The hull is built from a list of measured and predicted phases of these elements, in the same method. Most of those were relaxed by a learned potential and then loosely by DFT, which in a few left the potential's cell as it was.", "A label such as Cs1 counts that element's sites, in the structure's order.", "The formation energy is relative to bcc Cs, double hcp La, hcp Tb (taken without spin, though weak 5d moments would lower that metal by about 20 meV per atom in r²SCAN with 4f frozen) and trigonal Te.", "Our list of phases has no other structure of this formula, so none was compared.", "Tb is calculated as trivalent, with its 4f electrons held in the core, so their moment and levels are left out. Its PAW file is pslibrary's, regenerated with an added f projector that was set by agreement with VASP.", "Holding 4f in the core leaves false steps in formation energy from one lanthanide to the next. The energy above the hull mostly cancels these steps. A frozen 4f shell overstates the lanthanides' contraction. In our r²SCAN tests against measured cells, insulators' volumes were typically 2% too large with Pr or Nd and 1 to 2% too small with Dy to Tm, against 0.5% too large with Y, La or Lu.", "The gap in r²SCAN+rVV10 is typically 20 to 30% too narrow, by our tests.", "With spin–orbit coupling a gap in r²SCAN+rVV10 is usually too narrow, so it needn't be nearer the real one than the gap without.", "Its values with spin–orbit coupling are our DFT code's without it, plus the changes that VASP finds in r²SCAN, since our DFT code can't add it with our PAW files that hold 4f electrons in the core."], "structure": {"cell": {"a": 7.935, "b": 13.743, "c": 9.247, "beta": 106.63}, "sites": [["Cs", "2a", 0, 0, 0], ["Cs", "4g", 0, 0.337, 0], ["La", "2d", 0, 0.5, 0.5], ["Tb", "4h", 0, 0.1671, 0.5], ["Te", "4i", 0.2201, 0, 0.6929], ["Te", "8j", 0.2371, 0.3279, 0.6947]], "relaxed_in": "r²SCAN+rVV10", "before_relaxation": {"source": "a calculated one from the Alexandria database", "space_group": "C2/m", "cell": {"a": 8.031, "b": 13.911, "c": 9.316, "beta": 106.72}, "sites": [["Cs", "2a", 0, 0, 0], ["Cs", "4g", 0, 0.3356, 0], ["La", "2d", 0, 0.5, 0.5], ["Tb", "4h", 0, 0.1669, 0.5], ["Te", "4i", 0.2204, 0, 0.6915], ["Te", "8j", 0.2359, 0.3283, 0.6924]]}}, "values": {"formation_energy_eV_per_atom": -1.696, "energy_above_hull_meV_per_atom": 5, "band_gap_eV": 1.65, "gap_is_direct": false, "least_direct_gap_eV": 2.12, "density_g_per_cm3": 5.57, "volume_Å3_per_atom": 40.26, "magnetic_order_without_4f_moments": "none", "formation_energy_with_spin_orbit_eV_per_atom": -1.683, "band_gap_with_spin_orbit_eV": 1.37, "least_direct_gap_with_spin_orbit_eV": 1.99, "dimensions_of_bonding": 3, "is_polar": false, "nearest_neighbours_Å": {"Tb–Te": 3.12, "La–Te": 3.22, "Cs–Te": 3.74}, "neighbours": {"Cs1": "6 Te (2 at 3.74 and 4 at 3.81 Å)", "Cs2": "6 Te (2 at 3.75, 2 at 3.80 and 2 at 3.82 Å)", "La": "6 Te (2 at 3.22 and 4 at 3.23 Å) [LaTe₆ octahedron, angles 86 to 94°]", "Tb": "6 Te at 3.12 Å [TbTe₆ octahedron, angles 85 to 93°]", "Te1": "2 Tb at 3.12 Å, 1 La at 3.22 Å and 3 Cs (1 at 3.74 and 2 at 3.80 Å)", "Te2": "2 Tb at 3.12 Å, 1 La at 3.23 Å and 3 Cs (1 at 3.75, 1 at 3.81 and 1 at 3.82 Å)"}, "lowest_mixture_of_other_formulas": [{"formula": "CsTbTe2", "space_group": "P6_3/mmc", "share_of_atoms": 0.667, "formation_energy_eV_per_atom": -1.671, "structure_is_by_analogy": true}, {"formula": "CsLaTe2", "space_group": "R-3m", "share_of_atoms": 0.333, "formation_energy_eV_per_atom": -1.759, "structure_is_by_analogy": true}], "energy_above_that_mixture_meV_per_atom": 5}, "notes_on_the_results": {"notes": ["Through its 6 Te, La shares edges with 6 Tb. Through its 6 Te, Tb shares edges with 3 La and 3 Tb. That count leaves out Cs.", "No moments survive from a start with parallel spins.", "The band gap is indirect, from Γ to the zone-boundary point k = (0, 1, 0). The least direct gap lies at a point near k = (0.51, 0.32, −0.45). Here k is in the reciprocal axes of the conventional cell.", "In VASP's r²SCAN, the gap with spin–orbit coupling is 1.42 eV, against 1.70 eV without it. Its band edges weren't searched for again with spin–orbit coupling, so its gap with that may be too wide."], "on_the_method": {"known_error": "On compounds with a large volume per atom in our tests, it missed measured formation enthalpies by 0.06 eV per atom and volumes by 1.7% on average. Its competing phases and elements may have used any of our builds. Put on one zero, their energies agreed within 0.13 meV per atom in nine of ten, but about one magnetic run in fifty ended in another state."}}, "run_times": {"relaxation_and_ground_state": ["The learned potential PET-OMat, first guess at the structure, which DFT may not use (12 atoms): 10 s on 4 vCPUs (AMD EPYC).", "Our DFT code, r²SCAN+rVV10 single point (12 atoms, 3×3×3 k-mesh, spin-polarised): 65 s on 4 vCPUs (Intel Xeon).", "Our DFT code, r²SCAN+rVV10 relaxation, 2 runs (12 atoms): 19 s (3×3×3 k-mesh, 6 steps) and 29 s (100 k-points, 2 steps) on 16 vCPUs (Intel Xeon).", "Our DFT code, r²SCAN+rVV10 single point with band energies, 3 runs (12 atoms, 3×3×3 k-mesh): from 19 s (bands at 65 k-points) to 26 s (bands at 45 k-points) on 16 vCPUs (Intel Xeon), summing to 64 s.", "Our DFT code, r²SCAN+rVV10 single point with band energies (12 atoms, 3×3×3 k-mesh, bands at 15 k-points): 32 s on 4 vCPUs (Intel Xeon)."]}}